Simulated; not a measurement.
{"material": "amorphous SiO₂/largely crystalline HfO₂ with an oxide layer of 75% La and 25% Rb", "family": "dipole layers between amorphous silica and largely crystalline hafnia", "design": {"dopant": "Rb", "codopant": "La", "share": 75}, "added_cations_1e14_per_cm2": {"La": 5.44, "Rb": 1.81}, "method": "Learned potentials made this structure. NEP89 quenched the two films, and PET-MAD relaxed them, and then, with every mass set to 25 u, melted the middle of the stack at 5000 K, held it at 3200 K for 4.5 ps, cooled it to 1400 K in 9 ps and then to 100 K, and relaxed it. r²SCAN at 500 eV (PAW, Γ point, dipole correction) then relaxed it for up to 12 steps, towards 0.12 eV/Å. Atoms tagged 0 stayed where the potentials put them, and those tagged 2 moved as one body. The undoped stacks' and crystalline oxides' values were calculated beforehand in the DFT code, with the same PAW files. A threshold shift is the vacuum step of a blank, which is the same stack with a layer of HfO₂, less this stack's.", "check_against_measurements": "This method missed its check: for six elements, differences between mean shifts were 0.32 V off, where 0.25 was allowed and predicting no change gives 0.44. That supports a large change's direction, and not its size. The other quantities are unchecked. No measured shift was compared for Rb.", "limits": "There is no silicon channel, gate metal or fixed charge, and the layer was put at the interface by hand. The potentials have no explicit long-range electrostatics. PET-MAD's energies favour large dipoles more than r²SCAN's do, so it probably exaggerates differences between layers. The slab's free faces can set its gap. The melt's height is fixed by an assumed volume for each oxide, which the added thickness mostly repeats.", "note": "This is one small glass. Its step scatters from glass to glass by 0.6 to 1.2 V, depending on the layer, so only the mean of many is a prediction. A state's shares are as the DFT code divides it among the atoms, and another division would give other shares.", "zero_of_the_shifts": "The blank only adds HfO₂ to HfO₂, which should shift nothing, yet its vacuum step lies 0.26 ± 0.05 V from that of the stack with no layer, for an unknown cause. So the zero of these shifts is unsure by about that much, and those from the blank were mostly more negative than the measured ones.", "threshold_shift_of_all_cells_V": {"mean": -1.153, "standard_error": 0.085, "cells": 126, "mean_from_the_stack_with_no_layer": -0.885}, "r2SCAN": {"vacuum_step_hafnia_less_silica_eV": -0.09, "slab_gap_eV": 3.754, "highest_filled_state_shares": {"Si": 0.0, "O": 0.95, "Hf": 0.05, "La": 0.0, "Rb": 0.0}, "lowest_empty_state_shares": {"Si": 0.37, "O": 0.6, "Hf": 0.0, "La": 0.02, "Rb": 0.01}, "threshold_shift_V": -1.306, "largest_force_left_eV_per_angstrom": 0.289, "dopants": {"La": {"effective_coordination_number": 5.11, "oxygen_bond_angstrom": 2.422, "share_of_its_oxygens_on_Si": 0.74, "share_of_its_oxygens_on_Hf": 0.37}, "Rb": {"effective_coordination_number": 7.37, "oxygen_bond_angstrom": 2.877, "share_of_its_oxygens_on_Si": 0.58, "share_of_its_oxygens_on_Hf": 0.58}}, "Si_O_Si_bridges": 36, "oxygens_on_one_Si": 23, "O_O_bonds": 0}, "structure_from_the_learned_potentials": {"cell_angstrom": [10.5, 10.5, 29.0], "elements": "Si O O Si O O O O O O O O O O Si O O O O Si O Si O Si O O O Si O O Si O Si Si O O O O O Si O O Si Si Si Si Si O O O O O O Si Si O O O Si Si Si Si O O O O O O Si Si O O O O Hf O O Hf Hf O O Hf O O O O O Hf Hf O O Hf Hf O O Hf O O O O O Hf O O O Hf Hf Hf O O Hf O O O Hf O O O O O O O O Hf O Hf Hf Hf Hf O O O O O O O O Hf Hf Hf Hf O O O La La O Rb La La O O O O Rb O La O O O O La", "tags": "100111110011010010000000101011011001100100010100000110010011110011111001221221222221111112221121211121212221121212221122112211212111221212221111111111111111111111", "positions_angstrom": [[4.548, 5.755, 9.49], [6.033, 1.217, 6.225], [3.886, 8.082, 8.541], [5.89, 0.294, 13.62], [4.827, 9.635, 13.124], [8.231, 4.507, 15.348], [10.104, 0.624, 9.704], [3.026, 5.3, 9.531], [4.447, 2.524, 7.951], [1.002, 2.716, 5.188], [6.892, 10.244, 14.816], [7.054, 8.339, 12.027], [8.086, 0.843, 7.911], [1.568, 8.041, 9.716], [3.244, 1.565, 8.481], [6.092, 9.52, 7.757], [1.647, 6.341, 11.557], [9.304, 9.105, 7.96], [6.905, 5.936, 5.953], [1.547, 9.244, 5.792], [5.449, 5.414, 8.204], [9.769, 4.477, 8.421], [0.288, 3.91, 7.32], [2.596, 6.413, 5.915], [3.744, 0.756, 17.162], [10.462, 9.365, 5.513], [7.895, 9.825, 10.072], [6.982, 0.121, 6.927], [1.4, 3.781, 10.896], [5.125, 1.61, 14.107], [2.14, 1.703, 5.803], [9.892, 5.831, 13.673], [0.971, 3.736, 16.77], [4.805, 9.402, 8.728], [7.857, 9.764, 5.859], [9.12, 3.515, 9.489], [1.728, 1.819, 12.458], [8.753, 5.523, 7.73], [1.642, 5.239, 5.317], [2.588, 2.707, 11.426], [5.622, 3.816, 6.052], [9.032, 7.354, 5.896], [8.516, 5.862, 6.166], [3.473, 8.808, 13.403], [4.952, 2.414, 6.401], [10.429, 8.768, 16.723], [9.152, 8.893, 6.324], [4.192, 6.049, 5.895], [2.104, 0.169, 5.251], [2.278, 7.878, 5.21], [9.487, 4.816, 5.305], [2.959, 1.943, 10.02], [0.084, 8.091, 15.275], [5.515, 5.344, 6.568], [2.284, 7.912, 8.292], [5.331, 9.484, 10.252], [2.138, 6.531, 7.47], [2.01, 1.713, 7.439], [8.936, 10.379, 8.952], [1.31, 7.986, 11.341], [1.547, 5.286, 10.316], [8.655, 4.769, 13.743], [3.814, 0.082, 8.319], [1.738, 9.137, 7.395], [0.284, 5.5, 9.344], [9.291, 9.947, 16.764], [10.145, 7.661, 17.942], [6.736, 0.442, 12.182], [6.71, 9.629, 11.165], [0.465, 4.179, 5.73], [3.65, 2.209, 5.453], [8.884, 3.361, 13.011], [7.213, 9.928, 23.746], [1.965, 2.917, 23.763], [1.71, 7.653, 18.934], [1.965, 9.922, 23.751], [4.408, 6.414, 23.812], [4.053, 5.362, 16.843], [5.837, 2.917, 22.272], [9.652, 2.921, 23.809], [7.212, 2.925, 23.739], [0.592, 9.923, 22.279], [9.654, 6.424, 23.803], [3.672, 7.215, 13.591], [7.804, 7.729, 15.816], [0.602, 8.978, 19.94], [1.408, 9.231, 17.297], [4.877, 1.974, 18.306], [6.663, 4.953, 19.53], [1.965, 6.424, 23.762], [4.408, 2.912, 23.807], [0.594, 2.924, 22.288], [2.488, 4.264, 19.761], [0.722, 3.369, 20.087], [9.978, 4.672, 21.994], [9.176, 8.157, 19.771], [2.001, 8.17, 21.799], [7.469, 8.377, 18.511], [2.423, 3.923, 17.509], [7.89, 4.581, 17.96], [7.249, 8.172, 21.794], [9.733, 4.605, 19.398], [9.976, 8.173, 21.988], [3.475, 8.688, 18.859], [2.004, 4.675, 21.806], [8.507, 8.172, 23.376], [3.257, 1.165, 23.384], [7.641, 1.097, 19.782], [8.415, 6.081, 19.913], [7.251, 4.68, 21.79], [5.487, 8.313, 19.2], [4.408, 9.915, 23.81], [0.574, 6.221, 20.072], [9.654, 9.922, 23.802], [8.504, 1.172, 23.373], [7.248, 1.173, 21.788], [10.476, 4.749, 17.588], [8.814, 10.095, 19.997], [9.976, 1.176, 21.989], [4.721, 1.166, 21.988], [0.308, 2.263, 16.839], [6.877, 0.977, 17.832], [4.726, 4.668, 21.997], [3.257, 8.164, 23.385], [6.195, 2.923, 19.972], [7.277, 9.481, 16.695], [8.504, 4.672, 23.376], [7.232, 5.955, 16.473], [5.838, 9.918, 22.277], [3.097, 5.969, 18.994], [5.606, 5.843, 15.47], [5.77, 6.067, 17.946], [2.001, 1.177, 21.8], [4.725, 8.166, 21.994], [8.858, 2.622, 19.242], [7.214, 6.424, 23.755], [5.366, 8.879, 17.134], [0.595, 6.423, 22.285], [5.843, 6.418, 22.282], [3.26, 4.666, 23.39], [3.397, 9.28, 16.744], [2.895, 7.056, 16.574], [7.439, 5.7, 13.159], [5.707, 6.562, 20.265], [5.085, 5.415, 13.187], [1.556, 6.28, 14.564], [10.335, 8.265, 11.83], [8.137, 6.607, 10.252], [9.892, 2.237, 11.285], [8.736, 7.949, 13.542], [5.143, 3.539, 17.268], [3.592, 2.685, 19.635], [3.528, 4.624, 14.967], [1.045, 4.095, 15.21], [1.258, 0.912, 19.021], [5.315, 6.097, 10.773], [3.054, 2.405, 14.535], [2.405, 8.883, 12.143], [3.722, 3.504, 12.229], [2.925, 9.475, 14.79], [5.888, 10.078, 20.083], [8.564, 2.572, 16.768]]}, "structure_after_r2SCAN": {"cell_angstrom": [10.5, 10.5, 29.0], "elements": "Si O O Si O O O O O O O O O O Si O O O O Si O Si O Si O O O Si O O Si O Si Si O O O O O Si O O Si Si Si Si Si O O O O O O Si Si O O O Si Si Si Si O O O O O O Si Si O O O O Hf O O Hf Hf O O Hf O O O O O Hf Hf O O Hf Hf O O Hf O O O O O Hf O O O Hf Hf Hf O O Hf O O O Hf O O O O O O O O Hf O Hf Hf Hf Hf O O O O O O O O Hf Hf Hf Hf O O O La La O Rb La La O O O O Rb O La O O O O La", "tags": "100111110011010010000000101011011001100100010100000110010011110011111001221221222221111112221121211121212221121212221122112211212111221212221111111111111111111111", "positions_angstrom": [[4.484, 5.525, 9.48], [6.033, 1.217, 6.225], [3.886, 8.082, 8.541], [5.796, -0.007, 13.698], [4.854, 9.206, 13.346], [8.208, 4.3, 15.204], [10.195, 0.636, 9.595], [2.975, 5.05, 9.41], [4.447, 2.524, 7.951], [1.002, 2.716, 5.188], [6.91, 10.094, 14.845], [7.174, 8.232, 11.835], [8.086, 0.843, 7.911], [1.523, 7.97, 9.687], [3.244, 1.565, 8.481], [6.092, 9.52, 7.757], [1.733, 6.176, 11.474], [9.304, 9.105, 7.96], [6.905, 5.936, 5.953], [1.547, 9.244, 5.792], [5.449, 5.414, 8.204], [9.769, 4.477, 8.421], [0.288, 3.91, 7.32], [2.596, 6.413, 5.915], [3.33, 0.029, 16.975], [10.462, 9.365, 5.513], [7.943, 10.059, 10.146], [6.982, 0.121, 6.927], [1.336, 3.642, 10.896], [4.983, 1.265, 14.238], [2.14, 1.703, 5.803], [9.813, 5.21, 13.135], [0.475, 3.029, 16.437], [4.805, 9.402, 8.728], [7.857, 9.764, 5.859], [9.07, 3.521, 9.468], [1.563, 1.6, 12.375], [8.753, 5.523, 7.73], [1.642, 5.239, 5.317], [2.473, 2.504, 11.408], [5.622, 3.816, 6.052], [9.032, 7.354, 5.896], [8.516, 5.862, 6.166], [3.463, 8.381, 13.368], [4.952, 2.414, 6.401], [10.169, 7.89, 16.608], [9.152, 8.893, 6.324], [4.192, 6.049, 5.895], [2.104, 0.169, 5.251], [2.278, 7.878, 5.21], [9.487, 4.816, 5.305], [2.886, 1.82, 9.999], [-0.138, 7.206, 15.17], [5.515, 5.344, 6.568], [2.284, 7.912, 8.292], [5.368, 9.439, 10.233], [2.138, 6.531, 7.47], [2.01, 1.713, 7.439], [8.971, 10.401, 8.93], [1.388, 7.827, 11.311], [1.534, 5.117, 10.267], [8.502, 4.314, 13.57], [3.814, 0.082, 8.319], [1.738, 9.137, 7.395], [0.277, 5.456, 9.341], [9.056, 9.074, 16.596], [9.838, 6.795, 17.803], [6.547, 0.272, 12.253], [6.742, 9.586, 11.135], [0.465, 4.179, 5.73], [3.65, 2.209, 5.453], [8.512, 2.761, 13.107], [6.762, 8.933, 23.406], [1.514, 1.922, 23.423], [1.346, 6.927, 19.011], [1.514, 8.926, 23.411], [3.957, 5.419, 23.472], [3.761, 4.707, 16.65], [5.386, 1.922, 21.932], [9.201, 1.926, 23.469], [6.761, 1.929, 23.399], [0.141, 8.927, 21.939], [9.203, 5.429, 23.463], [3.645, 6.788, 13.463], [7.334, 7.262, 15.352], [0.13, 8.283, 19.803], [1.133, 8.328, 17.224], [4.398, 1.178, 18.201], [6.146, 3.956, 19.138], [1.513, 5.429, 23.422], [3.957, 1.917, 23.467], [0.143, 1.928, 21.948], [1.926, 3.379, 19.342], [0.222, 2.442, 19.77], [9.526, 3.677, 21.654], [8.723, 7.222, 19.504], [1.55, 7.174, 21.46], [7.173, 7.274, 18.034], [1.983, 2.834, 17.103], [7.496, 3.856, 17.61], [6.798, 7.176, 21.454], [9.239, 3.726, 19.129], [9.524, 7.178, 21.648], [3.178, 7.771, 18.694], [1.553, 3.679, 21.466], [8.056, 7.177, 23.036], [2.806, 0.169, 23.045], [7.232, 0.272, 19.467], [7.945, 5.204, 19.643], [6.8, 3.684, 21.45], [5.147, 7.336, 18.908], [3.956, 8.919, 23.47], [0.163, 5.372, 19.841], [9.203, 8.927, 23.462], [8.053, 0.177, 23.033], [6.796, 0.178, 21.448], [10.273, 4.05, 17.486], [8.271, 9.156, 19.431], [9.525, 0.18, 21.649], [4.27, 0.17, 21.648], [-0.451, 1.688, 16.362], [6.416, 0.25, 17.563], [4.275, 3.673, 21.657], [2.805, 7.169, 23.045], [5.697, 1.903, 19.757], [7.008, 8.872, 16.535], [8.053, 3.677, 23.037], [7.021, 5.565, 16.414], [5.387, 8.923, 21.937], [2.6, 5.086, 18.549], [5.506, 4.944, 15.369], [5.392, 5.476, 17.702], [1.55, 0.182, 21.46], [4.273, 7.171, 21.654], [8.297, 1.891, 18.998], [6.763, 5.428, 23.416], [5.076, 8.216, 16.932], [0.144, 5.428, 21.945], [5.392, 5.423, 21.942], [2.808, 3.67, 23.05], [3.095, 8.498, 16.59], [2.829, 6.41, 16.164], [7.318, 5.237, 12.912], [5.216, 5.514, 19.955], [4.99, 4.91, 13.117], [1.436, 5.635, 14.231], [10.464, 8.057, 11.942], [7.876, 6.203, 10.244], [9.784, 2.124, 11.253], [8.685, 7.42, 13.368], [4.791, 2.953, 17.49], [3.04, 1.818, 19.461], [3.258, 3.994, 14.809], [0.714, 3.511, 14.928], [0.553, 0.139, 18.532], [5.179, 5.845, 10.799], [2.761, 1.784, 14.573], [2.591, 8.657, 12.004], [3.682, 3.196, 12.14], [2.672, 8.955, 14.668], [5.53, 9.106, 19.762], [7.853, 1.978, 16.104]]}, "run_times": ["melt and quench of 2 cells with the learned potential PET-MAD, 64 runs (162 atoms): 1,971 to 5,144 s each on 4 vCPUs (AMD EPYC, Intel Xeon).", "r²SCAN relaxation, 126 runs (162 atoms): 99 to 1,410 s each on 16 vCPUs (AMD EPYC, Intel Xeon).", "HSE06 single point, 4 runs (162 atoms): 381 to 1,614 s each on 16 vCPUs (AMD EPYC, Intel Xeon)."]}